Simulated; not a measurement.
{"formula": "Ba2AgAu", "space_group": "Pmc2_1", "property": "orbital make-up of the electronic states", "method": {"name": "r²SCAN, with Löwdin's projections of the states", "program": "our DFT code", "known_error": "In our tests on 61 crystals, our DFT code and VASP agreed within 0.05 eV on a centre and 1 point on a share nine times in ten, but another choice of orbitals often changes a share by 10 to 60% of itself, and typically moves a centre by 0.1 eV, or by 0.3 for an early metal's d and 0.7 for a metal's p."}, "notes": ["Our DFT code projects the states on free atoms' orbitals, made orthogonal by Löwdin's method, and our own script averages over energy, so counts and shares are approximate.", "A shell's centre is the mean energy of the middle 80% of its filled states, over all its element's atoms, and its marks are the means around their 10% and 90% points. Its count includes its share of the bonds, so a formally empty shell has one too.", "Energies are from the Fermi level, and states are counted down to −12 eV, or −17 for Ba 5p. A shell may have gaps between its marks, so its centre is a mean and needn't be a level. Weight in a distant band can pull a mark far out, and the centre too.", "Densities of states are of both spins, and are converged to about 5%, except beside narrow peaks and in dips. Those at the Fermi level are averaged over about 0.1 eV, so beside a steep edge they take in its tail.", "The rest of the states lies in shells that aren't named, such as most elements' outer s, or in no orbital, as between the atoms. Most metals' empty p shells aren't projected on, so their neighbours' counts and shares take in part of that weight.", "The empty d shell of Ba is projected on for the shares, and not for the counts.", "The d shell of Ba is wide enough to take in part of the neighbours' states, so its weight at the Fermi level can be too high.", "These states are calculated without spin–orbit coupling, which would split Au 5d and Ba 5p."], "structure": {"cell": {"a": 4.946, "b": 6.533, "c": 8.59}, "sites": [["Ba", "2a", 0, 0.1124, 0], ["Ba", "2b", 0.5, 0.3784, 0.3652], ["Ag", "2a", 0, 0.3716, 0.6504], ["Au", "2b", 0.5, 0.1287, 0.7204]], "relaxed_in": "r²SCAN", "starting_structure": "a calculated one from the Open Quantum Materials Database"}, "values": {"filled_shells": {"Ba 5p": {"electrons_per_atom": 6.0, "centre_eV": -14.4, "lower_mark_eV": -14.6, "upper_mark_eV": -14.2}, "Ag 4d": {"electrons_per_atom": 9.9, "centre_eV": -5.05, "lower_mark_eV": -5.5, "upper_mark_eV": -4.3}, "Au 5d": {"electrons_per_atom": 9.8, "centre_eV": -4.54, "lower_mark_eV": -5.3, "upper_mark_eV": -4.1}}, "states_at_the_fermi_level_per_eV_per_atom": 0.63, "mean_states_per_eV_per_atom_in_ranges_from_the_fermi_level": {"−1.5 to 0 eV": 0.33, "−0.3 to 0 eV": 0.55, "0 to 0.3 eV": 0.73, "0 to 1.5 eV": 1.16}, "shares_at_the_fermi_level_percent": {"Ba 5d": 65, "Au 5d": 1, "Ag 4d": 1, "the rest": 32}, "states_at_the_fermi_level_per_eV_per_atom_of_its_element": {"Ba 5d": 0.83, "Ag 4d": 0.023, "Au 5d": 0.035}}, "ground_state": {"method": "r²SCAN", "program": "our DFT code", "energy_above_hull_meV_per_atom": 0, "magnetic_order": "none"}, "notes_on_the_results": {"notes": ["Within 1.5 eV of the Fermi level the density of states, per eV and atom and averaged over about 0.1 eV, is highest (2.01) at +1.15 eV. Within 1.5 eV of the Fermi level it is lowest (0.004) at −1.35 eV."]}, "run_times": {"this_property": ["Our DFT code, r²SCAN single point with density of states, 2 runs (8 atoms, 168 k-points, 1,040-point k-mesh for the density of states): 52 to 54 s each on 16 vCPUs (AMD EPYC).", "Of these, the runs added for the analysis of the shells (methods run: r²SCAN) used 14 vCPU-minutes.", "Of these, the runs added for the analysis of the Fermi level (methods run: r²SCAN) used 14 vCPU-minutes.", "A calculation may also rest on runs that weren't added for it."]}}